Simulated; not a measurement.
{"formula": "Ag2HgSCl2", "space_group": "Cmc2_1", "property": "spin–orbit splittings at the band edges", "method": {"name": "r²SCAN with spin–orbit coupling", "program": "dft", "known_error": "In our tests on 11 semiconductors with no atom heavier than tellurium, r²SCAN's split-off energies were typically 5% under the measured ones (in Carrier and Wei, arXiv:cond-mat/0403409), while its gaps are usually too narrow, and its spin splittings have had only one test against measurement (Sakano et al., arXiv:1205.3005)."}, "notes": ["The bands, and so the gap, were made self-consistent with spin–orbit coupling, with no atom moved.", "Coordinates of k are in the reciprocal axes of the conventional cell.", "The remaining notes are on the crystal's structure and ground state.", "r²SCAN+rVV10 puts Cu's and Ag's filled d levels too high, so such a compound's gap is typically 1 to 2 eV too narrow, and can close."], "caution": "The crystal's structure or ground state is in some doubt; see the notes after the results.", "structure": {"cell": {"a": 14.518, "b": 6.122, "c": 6.322}, "sites": [["Ag", "8b", 0.1643, 0.1174, 0], ["Hg", "4a", 0, 0.4851, 0.3642], ["S", "4a", 0, 0.2092, 0.1002], ["Cl", "8b", 0.1699, 0.2981, 0.6083]], "relaxed_in": "r²SCAN+rVV10", "starting_structure": "a calculated one, made by putting other elements into a structure from the Materials Project or the Crystallography Open Database and relaxing it with the learned potential PET-OMat"}, "values": {"r²SCAN_gap_without_the_coupling_eV": 1.63, "r²SCAN_gap_with_the_coupling_eV": 1.62, "valence_top_at": "near k = (0.08, 0.56, 0.01)", "conduction_bottom_at": "Γ", "valence_spin_splitting_meV": 5, "conduction_spin_splitting_meV": 0, "conduction_spin_splitting_coefficient_α_eV_Å": "under 0.05"}, "ground_state": {"method": "r²SCAN+rVV10", "program": "dft", "energy_above_hull_meV_per_atom": 31, "magnetic_order": "none"}, "notes_on_the_results": {"notes": ["Without the coupling, neither edge is a threefold level that lies clear of the other bands, so no split-off energy is given.", "Spins at the valence edge: the band's two branches lie 4.7 meV apart. The edge lies 0.190 Å⁻¹ from the zone-boundary point k = (0.5, 0.5, 0), where time reversal makes them meet, and 23 meV higher than the band there. That is more than the splitting, so the edge has been moved by something else, and no linear coefficient describes it. Close to that point the band's branches part by 2αk, with α of 0.08 eV Å along [3 −2 0] and under 0.05 across it, which doesn't count as the edge's.", "Spins at the conduction edge: the band's two branches lie within 1 meV of each other. Near Γ they have no splitting that is linear in k, or one with a coefficient under 0.05 eV Å. The fit gives about 0.011, which is too small to be resolved here.", "The remaining notes are on the crystal's structure and ground state.", "The crystal's relaxation moved far from the starting structure."]}, "run_times": {"this_property": ["r²SCAN single point, 2 runs (12 atoms): 13 s (36 k-points) and 38 s (144 k-points) on 4 vCPUs (Intel Xeon).", "r²SCAN single point with band energies (12 atoms, 36 k-points, bands at 64 k-points): 13 s on 16 vCPUs (Intel Xeon).", "r²SCAN single point with band energies (12 atoms, 36 k-points, bands at 11 k-points): 16 s on 4 vCPUs (Intel Xeon).", "r²SCAN+SOC single point with band energies (12 atoms, 36 k-points, with a search for the band edges over many further k-points): 62 s on 16 vCPUs (Intel Xeon).", "Together these used 24 vCPU-minutes."]}}